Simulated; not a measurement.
{"what": "Modifying a surface, as before an etch: added HCl, on bare rutile TiO₂(110)", "coverage": "9 HCl molecules in the cell, which is 7.8 per nm², or 3/2 for each (1×1) cell of the unreconstructed face", "series": "The coverage changes, through 1, 2, 3, 4, 6 and 9 in the cell.", "method": "Plane-wave PAW DFT in our DFT code, with a smooth cutoff centred on 570 eV, a Γ-centred 2×2 mesh, a dipole correction, and Gaussian smearing of 0.02 eV, extrapolated to zero. Slabs and gases were relaxed in r²SCAN+rVV10. RPBE, rev-vdW-DF2 and HSE06 are single points on the r²SCAN+rVV10 structures and lattice, and of those only rev-vdW-DF2 has dispersion. The cell keeps the untreated lattice, so a modified layer can be strained. Energies have no zero-point, thermal or spin–orbit terms, and none is a barrier. Each slab's energy had a search for lower electronic states, spin-polarised ones included (a lighter one in HSE06). Each gas is the lowest of a few shapes, in each functional's own lowest spin, which needn't be the measured ground state.", "starting_surface": "Ti₃₆H₁₂O₇₈, over 114.8 Å². The slab was cut from the bulk crystal, with 3 trilayers, of which the lowest is held. Its back has split water, which stands in for the crystal below. Binding on this face swings with the number of layers. On the bare slab, split water is bound about 0.1 eV (8%) more strongly than the mean for six and seven layers, and NH₃ within 2% of it. The slab's highest filled level lies in its lower half, about 0.3 eV inside the upper half's gap.", "search": "Basin hopping with short anneals, on the learned potentials PET-MAD-XS and PET-MAD-S (1.6), which have no spin, tried 20,955 structures, with the added atoms on the surface, in its bonds and beneath it. From the lowest, 200 more were tried on another learned potential. The lowest structures with other added elements were also tried here, first on a learned potential. The surface's own atoms could move, but none was added or lost. A structure didn't count if a molecule had come off (but for a hydride that hydrogen bonds hold), if two like added atoms had bonded, if one lay among the held atoms, or if it stood over 6 Å above the starting top. DFT calculated 21 of them and relaxed 15, with PET-MAD-S choosing the optimiser's steps. The lowest in this cell needn't be the real surface's form, nor one that it can reach.", "known_errors": "This surface's values haven't been checked against measurements. On elemental metals, r²SCAN+rVV10 overbound 14 measured adatoms by a mean 12% of their bonds (0.41 eV), and RPBE erred by 5%. Against nine measured enthalpies of reactions among main-group gases, the bare electronic energies were off by a mean 2% (0.16 eV) in r²SCAN+rVV10, 8% in RPBE, 5% in rev-vdW-DF2 and 2% in HSE06. Against four of tungsten's fluorides, which also lack spin–orbit coupling, r²SCAN+rVV10 overbound by a mean 7% (0.9 eV). Removal energies haven't been checked against measurements, and aren't etch rates. They can jump by several eV between coverages, with how well the hole heals. Of about 1,600 whose remaining atoms another calculation also reached, a fifth were over 10% lower with the rest in its lowest known form. RPBE's removal energies can be far below the others'. In one test each on Si, TiN and HfO₂, relaxing the slabs in RPBE at its own volume raised them by 1, 5 and 19% (up to 0.65 eV), which closed under a fifth of that difference. A second search, twice as hard and from another seed, ended over 0.05 eV a cell above or below the first in 3 of 78 plain overlayers, and in 33 of 76 rebuilt layers. Those 33 differed by a median 3% of the mean reaction energy (0.04 eV), and four by over 10%. On the same structures and one k-point, VASP differed from our DFT code by a mean 0.7% in both 173 reaction energies (0.01 eV) and 100 removal energies (0.03 eV). Lower structures can still have been missed. A rebuilt layer's shift of levels depends on the structure that its search ended in, which all the methods share. In 76 such layers a second search moved it by a mean 22% (0.24 eV) in r²SCAN+rVV10, and by up to 2 eV, with a change of sign. It moved 78 plain overlayers' shifts by a mean 4%, and seven of those by 0.05 to 0.5 eV.", "lowest_structure_in_r²SCAN+rVV10": "Back bonds broken in the cell: 4. Added atoms that lie beneath a neighbour, other than H on N, O or a halogen: 0. Still whole: 2 of the 9 HCl. New bonds among the surface's own atoms: 2 Ti–O. Formed, and still on the surface: 2 H₂O (2 bonded to an atom of the surface).", "reaction_energies_eV (negative is downhill)": [{"reaction": "HCl(g) → HCl(surface, split or whole)", "mean_from_the_starting_surface": {"r²SCAN+rVV10": -0.91, "RPBE": -0.16, "rev-vdW-DF2": -0.78, "HSE06": -0.59}, "methods_on_its_sign": "they agree", "mean_from_6_to_9_in_the_cell": {"r²SCAN+rVV10": -0.32, "RPBE": 0.11, "rev-vdW-DF2": -0.29, "HSE06": -0.08}}], "taking_off_an_atom": {"about": "The energy to take one atom of the surface into the gas, alone or with ligands from within 5 Å. PET-MAD-S ranked up to 12 unlike atoms that have enough within that reach, mostly with only their own and the nearest others, and DFT relaxed what the easiest of those left behind. That had no further search, so each value is an upper bound on its reaction's energy in this cell. A lone atom was taken from a modified site. Bonds and moves are net changes, since a like atom can drop into the hole. Only these products were tried.", "from_this_surface": [{"leaves_as": "TiCl₄(g)", "its_unpaired_electrons_in_r²SCAN+rVV10": 0, "energy_eV": {"r²SCAN+rVV10": 1.53, "RPBE": -1.68, "rev-vdW-DF2": 1.13, "HSE06": 0.12}, "methods_on_the_sign": "they disagree, though the two with dispersion agree", "bonds_cut": {"Ti–Cl": 3, "Ti–O": 5, "Cl–H": 2}, "net_bonds_gained_by_the_rest": {"O–H": 1, "Cl–H": 1}, "its_ligands": "It had 1 of its 4 ligands, but by the net change it left 1 of those behind, and took 4 from other atoms.", "atoms_tried": 11, "largest_move_of_the_rest_Å": 3.51}, {"leaves_as": "H₂O(g)", "its_unpaired_electrons_in_r²SCAN+rVV10": 0, "energy_eV": {"r²SCAN+rVV10": 0.84, "RPBE": 0.33, "rev-vdW-DF2": 0.74, "HSE06": 0.58}, "methods_on_the_sign": "they agree", "bonds_cut": {"Ti–O": 2, "O–H": 1}, "net_bonds_gained_by_the_rest": {"Ti–Cl": 2}, "its_ligands": "It had 1 of its 2 ligands, and took 1 from other atoms.", "atoms_tried": 12, "largest_move_of_the_rest_Å": 2.25}]}, "the_modified_layer": {"about": "All in r²SCAN+rVV10, as means over each group. For the surface's own atoms, two numbers are the values before and after the modification. Bonds are judged by distance. A back bond joins two of the starting surface's atoms, other than H and terminal groups, and counts as broken once it's 25% longer or another atom has gone into it. ICOHP (more negative for a stronger covalent bond, and not a bond energy) and the bond order ICOBI come from our DFT code's own, still provisional projection, and compare only between bonds of the same elements. Bader's charges are left out where their basins are in doubt. Löwdin's depend on the projection, and show only trends.", "added_atoms": [{"atoms": "4 Cl, bonded to 1 Ti", "height_over_those_Å": 2.3, "Bader_charge_e": -0.56, "Löwdin_charge_e": -0.3, "Cl–Ti": {"length_Å": 2.302, "range_Å": [2.27, 2.37], "ICOHP_eV": -4.08, "ICOBI": 0.82}}, {"atoms": "2 Cl, bonded to 1 H", "height_over_those_Å": 0.18, "Bader_charge_e": -0.4, "Löwdin_charge_e": -0.21, "Cl–H": {"length_Å": 1.334, "ICOHP_eV": -7.07, "ICOBI": 0.78}}, {"atoms": "2 Cl, bonded to 2 Ti", "height_over_those_Å": 1.87, "Bader_charge_e": -0.57, "Löwdin_charge_e": -0.25, "Cl–Ti": {"length_Å": 2.417, "range_Å": [2.38, 2.46], "ICOHP_eV": -2.91, "ICOBI": 0.5}}, {"atoms": "1 Cl, held by hydrogen bonds alone", "Bader_charge_e": -0.61, "Löwdin_charge_e": -0.41}, {"atoms": "7 H, bonded to 1 O", "height_over_those_Å": 0.69, "Bader_charge_e": 0.64, "Löwdin_charge_e": 0.39, "H–O": {"length_Å": 0.994, "range_Å": [0.98, 1.06], "ICOHP_eV": -8.65, "ICOBI": 0.68}}, {"atoms": "2 H, bonded to 1 Cl", "height_over_those_Å": -0.18, "Bader_charge_e": 0.37, "Löwdin_charge_e": 0.24, "H–Cl": {"length_Å": 1.334, "ICOHP_eV": -7.07, "ICOBI": 0.78}}], "lowest_and_highest_added_atom_over_the_starting_top_Å": [0.51, 3.71], "mean_distance_to_the_nearest_like_added_atom_Å": {"Cl": 3.22, "H": 2.19}, "the_surface's_atoms": [{"atoms": "3 O, bonded to 1 H of the added atoms", "rise_Å": -0.02, "Bader_charge_e": [-1.04, -1.21], "change_of_Löwdin_charge_e": -0.08, "back_bonds_an_atom": {"before": 2.0, "kept": 2.0}, "kept_back_bonds": {"to": "Ti", "length_Å": [1.817, 1.952], "ICOHP_eV": [-6.06, -4.15], "ICOBI": [0.99, 0.599]}}, {"atoms": "2 O, bonded to 2 H of the added atoms", "rise_Å": 0.64, "Bader_charge_e": [-1.04, -1.25], "change_of_Löwdin_charge_e": -0.07, "back_bonds_an_atom": {"before": 2.0, "kept": 0.0, "broken": 2.0, "new": {"Ti": 1.0}}}, {"atoms": "8 Ti, bonded to 1 Cl of the added atoms", "rise_Å": -0.03, "Bader_charge_e": [2.33, 2.32], "change_of_Löwdin_charge_e": -0.07, "back_bonds_an_atom": {"before": 5.5, "kept": 5.0, "broken": 0.5}, "kept_back_bonds": {"to": "O", "length_Å": [1.961, 1.955], "ICOHP_eV": [-4.24, -4.21], "ICOBI": [0.636, 0.616]}}], "broken_back_bonds_in_the_cell": 4, "held_by_hydrogen_bonds_alone": {"HCl": 2, "Cl⁻": 1}}, "levels_eV": {"about": "The edges are the highest filled and lowest empty levels on the mesh, from the vacuum over the top face. The whole slab's are often states of its untreated back, so the upper half's take only levels with a third or more of their weight above about the starting slab's middle, and can jump by 1 eV or more as a level crosses that share. They are a thin slab's, which may be surface states, and aren't the bulk's ionisation energy or electron affinity.", "edges": {"r²SCAN+rVV10": {"before": {"whole_slab": [-7.53, -5.29], "upper_half": [-7.93, -5.29]}, "after": {"whole_slab": [-8.25, -6.55], "upper_half": [-8.25, -6.36]}}, "HSE06": {"before": {"whole_slab": [-8.27, -4.87], "upper_half": [-8.65, -4.87]}, "after": {"whole_slab": [-8.82, -6.22], "upper_half": [-8.82, -6.03]}}}, "rise_of_the_vacuum_level_over_the_held_atoms'_potential": {"r²SCAN+rVV10": 1.32, "RPBE": 1.37, "rev-vdW-DF2": 1.19, "HSE06": 1.41}}, "other_structures": {"others_that_r²SCAN+rVV10_relaxed_to_within_0.01_to_0.2_eV_a_cell": 4, "some_with_other_sites_or_bonds (which needn't be the next lowest)": [{"r²SCAN+rVV10_energy_above_this_one_eV_a_cell": 0.03, "added_atoms": "9 H bonded to 1 O; 6 Cl bonded to 2 Ti; 3 Cl bonded to 1 Ti. Broken bonds of the surface's own: 12. New ones: 3."}, {"r²SCAN+rVV10_energy_above_this_one_eV_a_cell": 0.07, "added_atoms": "6 H bonded to 1 O; 4 Cl bonded to 1 Ti; 3 Cl bonded to 1 H; 3 H bonded to 1 Cl; 2 Cl bonded to 2 Ti. Broken bonds of the surface's own: 4. New ones: 2."}, {"r²SCAN+rVV10_energy_above_this_one_eV_a_cell": 1.02, "added_atoms": "5 Cl bonded to 1 Ti; 5 H bonded to 1 O; 4 Cl bonded to 1 H; 4 H bonded to 1 Cl. Broken bonds of the surface's own: 0."}]}, "structure": {"about": "Relaxed in r²SCAN+rVV10, in Cartesian Å, and without its 84 deepest atoms.", "cell": [[10.972, 0.0, 0.0], [3.312, 10.46, 0.0], [0.0, 0.0, 30.0]], "added": ["Cl 6.94 6.02 15.79", "H 6.17 7.03 15.44", "Cl 2.82 5.92 15.01", "H 3.61 7.03 14.99", "Cl 4.81 8.51 14.74", "H 7.73 5.74 13.30", "H 0.74 0.37 13.24", "H 13.71 9.88 13.24", "H 6.47 4.72 13.23", "Cl 12.04 8.69 13.18", "Cl 2.35 1.67 13.17", "Cl 9.47 6.92 13.16", "Cl 4.95 3.38 13.16", "H 5.08 8.07 13.07", "H 2.85 6.02 13.05", "H 6.21 1.46 12.75", "Cl 11.49 4.37 12.61", "Cl 7.61 9.57 12.59"], "others": ["O 10.93 0.07 12.73", "O 7.15 5.21 12.71", "O 6.66 0.91 12.08", "O 2.90 6.11 12.05", "O 5.22 7.81 12.05", "O 9.07 2.60 12.00", "Ti 9.55 6.95 10.90", "Ti 11.94 8.70 10.89", "Ti 7.97 1.75 10.89", "Ti 2.40 1.72 10.89", "Ti 4.08 6.93 10.82", "Ti 10.20 3.39 10.81", "O 9.99 8.87 10.81", "O 2.85 3.62 10.81", "Ti 4.79 3.46 10.80", "O 11.48 6.81 10.79", "O 9.03 0.13 10.79", "O 4.34 1.57 10.78", "O 5.26 10.29 10.77", "O 5.22 5.36 10.76", "O 11.44 1.89 10.76", "O 7.60 7.12 10.76", "O 9.11 5.07 10.76", "O 2.90 8.56 10.75", "Ti 6.42 8.64 10.74", "O 6.73 3.32 10.74", "Ti 1.69 5.23 10.70", "Ti 5.57 0.00 10.68", "Ti 3.35 10.43 10.67", "Ti 7.19 5.18 10.66", "O 7.62 9.58 9.57", "O 11.47 4.35 9.56", "O 2.86 6.09 9.52", "O 5.25 7.82 9.51", "O 6.70 0.84 9.50", "O 9.08 2.59 9.49", "O 9.53 6.97 8.82", "O 11.93 8.71 8.82", "O 4.78 3.48 8.81", "O 2.40 1.73 8.81", "O 0.01 0.01 8.79", "O 7.16 5.23 8.79"]}, "run_times": ["r²SCAN+rVV10 relaxation of the starting surface in our DFT code, with other functionals' single points (126 atoms): 2,396 s on 16 vCPUs (Intel Xeon).", "r²SCAN+rVV10 relaxations of a gas in our DFT code, with other functionals' single points, 3 runs (2 to 5 atoms): 163 to 800 s each on 8 vCPUs (AMD EPYC).", "relaxations with the treatment undone, on the learned potential PET-MAD-S (1.6): 28 s on 16 vCPUs (Intel Xeon).", "HSE06 single points in our DFT code, from r²SCAN+rVV10's states, 2 runs (126 to 144 atoms): 1,237 to 6,398 s each on 32 vCPUs (Intel Xeon).", "basin hopping on the learned potentials PET-MAD-XS and PET-MAD-S (1.6), 2 runs (144 atoms): 3,951 to 5,680 s each on 16 vCPUs (AMD EPYC).", "random changes to structures, with no calculation: 8 s on 4 vCPUs (AMD EPYC).", "relaxations with a learned potential, and not DFT, 4 runs (144 atoms): 3 to 39 s each on one shared H100.", "r²SCAN+rVV10 relaxations of a coverage's candidates in our DFT code, with other functionals' single points, 2 runs (144 atoms): 1,298 to 8,083 s each on 16 vCPUs (AMD EPYC 9755, Intel Xeon).", "r²SCAN+rVV10 relaxations of the surfaces that products leave behind, in our DFT code, with other functionals' single points (141 atoms): 2,127 s on 16 vCPUs (Intel Xeon)."]}